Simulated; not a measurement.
{"formula": "Ba2Ni", "space_group": "P6_3mc", "property": "plasma frequency and Fermi velocity", "method": {"name": "r²SCAN+rVV10", "program": "The DFT code and BoltzTraP2 26.3.1", "known_error": "In our tests on 28 metals, its plasma frequencies missed the measured ones by 13% in the median and were mostly too high, most of all in the magnets Fe and FeSn, at 1.7 and 2.6 times the measured."}, "notes": ["BoltzTraP2 interpolated the bands from 192 irreducible k-points. The sums over the Fermi surface are at 300 K, without spin–orbit coupling. The plasma frequency is Drude's, unscreened. All electrons are taken to have one mean free path λ, which isn't calculated. Correlations that make electrons heavier are left out."], "values": {"plasma_frequency_eV": 2.28, "rms_fermi_velocity_1e5_m_per_s": 4.33, "resistivity_times_mean_free_path_1e-16_ohm_m2": 41.3, "lowest_plasma_frequency_eV": 2.24, "highest_plasma_frequency_eV": 2.35, "resistivity_times_mean_free_path_along_best_axis_1e-16_ohm_m2": 38.7, "resistivity_times_mean_free_path_along_worst_axis_1e-16_ohm_m2": 42.8}, "structure": {"cell": {"a": 4.441, "c": 14.592}, "sites": [["Ba", "2a", 0, 0, 0], ["Ba", "2b", "1/3", "2/3", 0.2268], ["Ni", "2b", "1/3", "2/3", 0.6133]], "relaxed_in": "r²SCAN+rVV10", "starting_structure": "a calculated one from the Open Quantum Materials Database"}, "ground_state": {"method": "r²SCAN+rVV10", "program": "dft", "energy_above_hull_meV_per_atom": 111, "magnetic_order": "none"}, "notes_on_the_results": {"notes": ["The plasma frequency is 2.24 eV in the ab plane and 2.35 along c, with a root mean square of 2.28. On their own k-mesh, these sums have 0.44 states per eV and atom at the Fermi level.", "The resistivity times λ is 42.8 × 10⁻¹⁶ Ω m² in the ab plane and 38.7 along c, with a harmonic mean of 41.3.", "The remaining notes are on the crystal's structure and ground state.", "Another structure of this formula, one from Alexandria in space group C2/m, lies 69 meV per atom below the crystal."]}, "run_times": {"this_property": ["r²SCAN+rVV10 single point with band energies, 2 runs (6 atoms, 243 k-points): 32 s (bands at 48 k-points) and 34 s (bands at 81 k-points) on 4 vCPUs (Intel Xeon).", "r²SCAN+rVV10 single point with band energies, 3 runs (6 atoms, 243 k-points): from 7 s (bands at 192 k-points) to 20 s (bands at 320 k-points) on 16 vCPUs, summing to 35 s.", "BoltzTraP2, band interpolation and Boltzmann transport, 3 runs (6 atoms, 4 bands): from 2 s (48 irreducible k-points) to 2 s (192 irreducible k-points) on 4 vCPUs (Intel Xeon), summing to 6 s.", "Together these used 14 vCPU-minutes."]}}